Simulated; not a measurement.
{"formula": "La3Mg2Zn9", "space_group": "Immm", "property": "optical response and colour of a metal", "method": {"name": "r²SCAN", "program": "dft", "known_error": "In our tests on 21 metals, its reflectance near 633 nm missed the measured one by 4 percentage points in the median, but by 19 to 28 in copper, TiN and AuAl₂, and in an earlier test by 38 in VN."}, "notes": ["The spectrum is that of independent particles, without local fields or spin–orbit coupling. The free electrons' damping isn't calculated, but taken as 0.1 eV. The transitions between bands are smeared by 0.1 eV, and their lifetimes, which would smooth peaks and dips, are left out.", "A reflectance is a flat surface's at normal incidence, and the colour is that of its mirror reflection in daylight. They and ε are means over polarisations. The film is free-standing and has that mean ε, and the sunlight is AM1.5G. The sphere is far smaller than the wavelength, and a value for a range is a mean over photon energy.", "r²SCAN misplaces the f levels of La, so the transitions from or to them are unreliable.", "The lowest plasmon is taken as the first energy at which ε₁ rises through zero with an ε₂ under 2, or under 5 if that zero is sharp. The strongest peak of energy loss can lie far higher. Over 8 eV ε₁ often grazes zero, so the plasmon can be many eV wide, and another zero could have counted. Its energy hasn't been tested against measurement."], "structure": {"cell": {"a": 4.552, "b": 8.979, "c": 13.906}, "sites": [["La", "2a", 0, 0, 0], ["La", "4i", 0, 0, 0.2914], ["Mg", "4h", 0, 0.1845, 0.5], ["Zn", "2d", 0.5, 0, 0.5], ["Zn", "8l", 0, 0.2805, 0.1397], ["Zn", "8l", 0, 0.3592, 0.3386]], "relaxed_in": "r²SCAN", "starting_structure": "a calculated one from the Alexandria database"}, "values": {"unscreened_plasma_energy_of_free_electrons_eV": 2.88, "least_unscreened_plasma_energy_over_polarisations_eV": 2.42, "polarisation_of_plasmon_and_onset": "along a", "lowest_plasmon_eV": 12.39, "interband_onset_eV": null, "reflectance_percent": {"450 nm": 64, "550 nm": 62, "633 nm": 63, "650 nm": 63}, "permittivity_at_633_nm": {"ε1": -7.7, "ε2": 23}, "interband_ε2": {"0.5 eV": 94, "0.75 eV": 52, "1 eV": 43, "1.25 eV": 35, "1.5 eV": 30, "2 eV": 23, "3 eV": 9.5, "5 eV": 6.9}, "plasmonic_quality_−ε1/ε2_at_633_nm": 0.33, "colour_CIELAB": {"L*": 83, "a*": 0, "b*": -1, "C*": 1}, "sunlight_absorbed_by_an_opaque_piece_percent": 35, "daylight_through_a_10_nm_film_percent": 20, "width_of_hyperbolic_range_eV": 0.0, "absorption_of_a_small_sphere_in_water_um2_per_um3": {"400 to 700 nm": 16, "700 to 1350 nm": 4.4}, "mean_interband_ε2_from_800_to_2500_nm": 46}, "ground_state": {"method": "r²SCAN", "program": "dft", "energy_above_hull_meV_per_atom": 4, "magnetic_order": "none"}, "notes_on_the_results": {"notes": ["The free electrons' plasma energy is 2.88 eV (3.4 along a, 2.4 along b and 2.7 along c). The plasmon is given for light polarised along a, where the crystal conducts best. That polarisation's ε₁ first rises through zero at 3.78 eV, but with an ε₂ of 6.9 that is too damped to count as a plasmon. The lowest zero that is sharp, or has little loss, is the plasmon at 12.39 eV.", "Up to 8 eV, the mean ε₂ of the transitions between bands has a local peak of 8.9 at 4.4 eV. For light polarised along a, the ε₂ of the transitions between bands is already over 1 at 0.3 eV, the lowest energy that is looked at, so no onset is given. A clear window, in which it stays under 1 just above the plasmon, is looked for only where the plasmon lies under 5 eV.", "At 633 nm, depending on the polarisation, it reflects 59% along a, 65% along b and 64% along c, a contrast of 6 points.", "The absorption of a small sphere of it in water has no strong, clear peak between 0.5 and 5 eV, but rises to 77 μm² per μm³ by 5 eV. The sphere's plasmon needs ε₁ near −3.5 and a small ε₂.", "From 3.79 eV to 4.41 eV, ε₁ is negative for one polarisation and positive for another, and that is the widest of several such stretches. But to count as hyperbolic it has to be larger in size than ε₂ in both, and no such range is 0.05 eV wide. Within that stretch it comes nearest at 4.24 eV, where ε is 2.1 + 9.6i along a, −2.0 + 8.0i along b and −3.4 + 6.9i along c."]}, "run_times": {"this_property": ["r²SCAN single point with independent-particle optics (14 atoms, 288 k-points, 144-point k-mesh for the optics, 200 bands, k·p interpolation between the k-points): 70 s on 16 vCPUs (AMD EPYC)."]}}